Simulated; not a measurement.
{"formula": "Be4TeO7", "space_group": "F-43m", "property": "piezoelectric response", "method": {"name": "r²SCAN, from the Berry phases and stresses of strained cells, the Born charges and the vibrations at Γ, at 0 K", "program": "dft", "known_error": "In our tests of r²SCAN on three crystals like wurtzite, d₃₃ was 2 to 20% from the measured one, and a soft crystal's coefficients, or those whose electrons' and atoms' parts largely cancel, can be much further off."}, "notes": ["The coefficients are the independent ones of one domain, in Voigt's notation, with x along a and y in the plane of a and b. e is for a held strain, and d for a free crystal. Both change sign in the inverted crystal.", "The values leave out spin–orbit coupling.", "The remaining notes are on the crystal's structure and ground state.", "The gap in r²SCAN is typically 20 to 30% too narrow, by our tests."], "caution": "Some of these results are doubtful; see the notes after them.", "structure": {"cell": {"a": 7.581}, "sites": [["Be", "16e", 0.373, 0.373, 0.373], ["Te", "4a", 0, 0, 0], ["O", "4c", 0.25, 0.25, 0.25], ["O", "24f", 0.2533, 0, 0]], "relaxed_in": "r²SCAN", "starting_structure": "a measured one from the Crystallography Open Database"}, "values": {"largest_longitudinal_e_C_per_m2": 0.0, "largest_longitudinal_d_pC_per_N": 0.0, "largest_shear_d_pC_per_N": 0.0, "size_of_hydrostatic_d_pC_per_N": 0.0, "largest_longitudinal_g_mV_m_per_N": 0.1, "largest_thickness_coupling_k2_percent": 0.0, "largest_shear_thickness_coupling_k2_percent": 0.0, "largest_clamped_film_e31f_C_per_m2": 0.0, "largest_harvesting_figure_GPa": 0.0, "e_C_per_m2": {"e14": 0.0}, "d_pC_per_N": {"d14": 0.0}, "elastic_constants_GPa": {"C11": 319, "C12": 143, "C44": 152}}, "ground_state": {"method": "r²SCAN", "program": "dft", "energy_above_hull_meV_per_atom": 0, "magnetic_order": "none"}, "notes_on_the_results": {"notes": ["The longitudinal e is largest in size along [111], at 0.00 C/m². Of that, +0.43 comes from the electrons with the atoms held, and −0.43 from the atoms' shifts, to which the vibration at 730 cm⁻¹ (68% Be and 29% O, by kinetic energy) gives −0.31.", "A plate's most nearly longitudinal thickness vibration has a coupling k² of under 0.1%, however the plate is cut. A shear thickness vibration's k² is under 0.1% in any cut.", "In a film that its substrate holds in the plane, the transverse coefficient e₃₁,f, which is the charge on its faces for a stretch in the plane, is up to 0.00 C/m² in size, with the film's normal along [001]. The harvesting figure e₃₁,f²/ε is under 0.1 GPa.", "In size, the largest longitudinal d is 0.0 pC/N, along [111]. The largest voltage coefficient g of a plate with electrodes on its faces, which is d over the free crystal's permittivity, both along its normal, is 0.1 mV m/N, along [111]. The largest shear coefficient of any cut is 0.0 pC/N in size, with the field along [001], and the shear in the plane normal to the field. The crystal isn't polar, so an equal pressure on all sides gives no polarisation.", "No total e here reaches 0.1 C/m², and two programs' values can differ by 0.02 C/m², so e and the figures that follow from it are rough."]}, "run_times": {"this_property": ["r²SCAN DFPT Γ-point phonons, permittivity and Born charges with their ground state (12 atoms, 5×5×5 k-mesh, further k-points of its own for the field's response): 17 s on 16 vCPUs (AMD EPYC).", "r²SCAN single point with Berry-phase polarisation, 3 runs (12 atoms, 5×5×5 k-mesh): 7 to 11 s each on 4 vCPUs (AMD EPYC), summing to 27 s.", "Together these used 6.3 vCPU-minutes."]}}